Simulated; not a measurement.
{"formula": "C4H4Li2O6", "space_group": "Cc", "property": "refractive index and optical absorption", "method": {"name": "r²SCAN+rVV10 by independent particles, moved to HSE06's gap, without excitons, local fields, phonons or spin–orbit coupling", "program": "dft", "known_error": "In our tests on 54 crystals with direct gaps over 1.2 eV, it missed the refractive index measured below the gap by 3% on average, while Abbe numbers were about a quarter too high, and absorption near the edge was often only half the measured."}, "notes": ["Local fields, which are strong in a molecule or a molecular ion, would lower the index most along its bonds, and can halve the birefringence, though they hardly changed a carbonate's.", "The onsets share the error of HSE06's gap. In our tests on 19 crystals other than halides to which it gave over 6 eV, HSE06 missed the measured gap, mostly an edge of absorption, by 0.65 eV on average, and was usually too narrow.", "Coordinates of k are in the reciprocal axes of the conventional cell.", "The remaining notes are on the crystal's structure and ground state.", "The gap in r²SCAN+rVV10 is typically 20 to 30% too narrow, by our tests."], "structure": {"cell": {"a": 9.644, "b": 5.346, "c": 11.136, "beta": 93.75}, "sites": [["Li", "4a", 0, 0.0352, 0], ["Li", "4a", 0.2178, 0.4008, 0.1416], ["H", "4a", 0.1855, 0.084, 0.7068], ["H", "4a", 0.2454, 0.278, 0.4254], ["H", "4a", 0.3162, 0.1074, 0.9201], ["H", "4a", 0.4119, 0.1742, 0.724], ["C", "4a", 0.0331, 0.4762, 0.4408], ["C", "4a", 0.379, 0.0145, 0.2484], ["C", "4a", 0.3874, 0.0341, 0.3875], ["C", "4a", 0.4773, 0.2034, 0.1978], ["O", "4a", 0.0771, 0.2564, 0.4284], ["O", "4a", 0.1003, 0.3506, 0.9946], ["O", "4a", 0.1056, 0.341, 0.7152], ["O", "4a", 0.2436, 0.0694, 0.2016], ["O", "4a", 0.3484, 0.2757, 0.4234], ["O", "4a", 0.4257, 0.392, 0.1439]], "relaxed_in": "r²SCAN+rVV10", "starting_structure": "a measured one from the Crystallography Open Database"}, "values": {"refractive_index_at_long_wavelengths": 1.58, "electronic_permittivity": 2.5, "refractive_index_at_589_nm": 1.6, "refractive_index_at_589_nm_by_polarisation": {"at 18° from c": 1.51, "along b": 1.63, "at 22° from a": 1.64}, "birefringence_at_long_wavelengths": 0.118, "birefringence_at_589_nm": 0.123, "abbe_number": 61, "onset_of_direct_absorption_at_1_per_μm_eV": 6.3, "onset_above_band_gap_eV": 0.06, "onset_of_direct_absorption_at_10_per_μm_eV": 6.66, "direct_absorption_at_589_nm_per_μm": 0, "efficiency_of_an_ideal_solar_cell_0.5_μm_thick_by_direct_absorption_percent": 0.0}, "ground_state": {"method": "r²SCAN+rVV10", "program": "dft", "energy_above_hull_meV_per_atom": 128, "magnetic_order": "none"}, "notes_on_the_results": {"notes": ["Every transition is moved up by 1.32 eV, which makes the least direct gap 6.30 eV, as in HSE06. The band gap in HSE06 is 6.24 eV, and without phonons nothing is absorbed between the two.", "The transition across r²SCAN+rVV10's least direct gap, at a point near k = (0.01, 0.61, −0.02), is weak: its Kane energy 2|p|²/m is 0.19 eV, as a mean over polarisations. The first transition at that point whose mean Kane energy is 1 eV or more lies 1.72 eV higher.", "The polarisations' onsets lie close together: their spread, from where one reaches 1 per μm to where all do, is 0.03 eV.", "Up to 13 eV, the mean ε₂, smoothed, has peaks of 0.49 at 6.7 eV, 3.1 at 8.3 eV and 2.2 at 11.1 eV."]}, "run_times": {"this_property": ["HSE06 single point with band energies (32 atoms, 24 k-points, bands at 7 k-points): 42 s on 16 vCPUs (AMD EPYC).", "r²SCAN+rVV10 single point with independent-particle optics, 2 runs (32 atoms, 72 k-points): 28 s (1 k-point for the optics, 51 empty bands) and 2.5 min (74 empty bands) on 16 vCPUs (AMD EPYC).", "Together these used 58 vCPU-minutes."]}}